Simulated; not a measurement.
{"series": "A free film of a compound in the phase tetragonal (P4₂/nmc) with (001) faces, 6 layers of cations thick, at -3% biaxial strain, bare", "what_changes": "the compound", "about": "These values are gathered from the members' own records, and the series may have further members that aren't given here. A pair of members is compared in the methods that have both. The methods disagree on it if two put it in opposite orders, each by more than any stated margin, and it's otherwise too close to tell if one is within that margin. Signs are counted likewise. A percentage is null where the mean size is within the margin. Agreement between methods doesn't show that they're right.", "quantities": [{"quantity": "the mean surface energy of its two faces, in J/m²", "methods_and_checks": ["Single points, in VASP unless another code is named, on r²SCAN+rVV10 structures that the learned potential PET-MAD searched, at 0 K with static nuclei. One-shot HSE06 is HSE06's energy and levels on r²SCAN+rVV10's orbitals, without self-consistency. r²SCAN+rVV10's bare surface energies, as means over Wulff shapes, against 17 measured on oxides, nearly all by calorimetry on powders: 28% off on average (our mark is 25%), and 7 are too large in size; the changes between them are 79% off (mark 50%), and 37 of 49 go the right way. This missed our marks. The measurements disagree too: monoclinic ZrO2 has 3.45 J/m² by its heat of solution (Radha et al., 2009), and 1.93 by that of adsorbing water (Drazin and Castro, 2015). r²SCAN+rVV10's shifts of the outer atoms, against 18 from diffraction on TiO2, Al2O3, MgO and ZnO: 64% off on average (our mark is 40%), and 12 are too large in size; 16 of 18 have the right sign. This missed our marks. A search with twice the effort, from another seed, found a lower form, by over 0.02 J/m², in 0 of 40 bare films that keep their phase. The largest gain was 0.00 J/m², or 0% of their mean surface energy. The records give the forms so found, but a film with no such start may have missed as much."], "members": [{"member": "HfO2", "note": "A film that we count as having left this phase is 0.06 J/m² lower in r²SCAN+rVV10.", "r²SCAN+rVV10": 1.682, "r²SCAN": 1.375, "PBEsol": 1.34, "LDA": 1.686, "one-shot HSE06": 1.231, "HSE06": 1.226}, {"member": "ZrO2", "r²SCAN+rVV10": 1.578, "r²SCAN": 1.296, "PBEsol": 1.282, "LDA": 1.629, "one-shot HSE06": 1.193, "HSE06": 1.196}, {"member": "Hf0.5Zr0.5O2", "r²SCAN+rVV10": 1.619, "r²SCAN": 1.326, "PBEsol": 1.306, "LDA": 1.65, "one-shot HSE06": 1.206, "HSE06": 1.206}], "agreement": {"margin": 0.02, "all methods": {"on_each_member's_sign": {"agree": 3, "disagree": 0}, "on_each_pair's_order": {"agree": 1, "disagree": 0, "too_close_to_tell": 2}}, "r²SCAN against r²SCAN+rVV10": {"on_each_member's_sign": {"agree": 3, "disagree": 0}, "on_each_pair's_order": {"agree": 3, "disagree": 0}, "mean_difference": -0.294, "mean_absolute_difference_as_percent_of_the_mean_size": 18.1, "mean_absolute_difference_in_changes_between_members_as_percent_of_their_mean_size": 24.0}, "PBEsol against r²SCAN+rVV10": {"on_each_member's_sign": {"agree": 3, "disagree": 0}, "on_each_pair's_order": {"agree": 3, "disagree": 0}, "mean_difference": -0.317, "mean_absolute_difference_as_percent_of_the_mean_size": 19.5, "mean_absolute_difference_in_changes_between_members_as_percent_of_their_mean_size": 44.2}, "LDA against r²SCAN+rVV10": {"on_each_member's_sign": {"agree": 3, "disagree": 0}, "on_each_pair's_order": {"agree": 3, "disagree": 0}, "mean_difference": 0.0287, "mean_absolute_difference_as_percent_of_the_mean_size": 1.8, "mean_absolute_difference_in_changes_between_members_as_percent_of_their_mean_size": 45.2}, "one-shot HSE06 against r²SCAN+rVV10": {"on_each_member's_sign": {"agree": 3, "disagree": 0}, "on_each_pair's_order": {"agree": 2, "disagree": 0, "too_close_to_tell": 1}, "mean_difference": -0.416, "mean_absolute_difference_as_percent_of_the_mean_size": 25.6, "mean_absolute_difference_in_changes_between_members_as_percent_of_their_mean_size": 63.5}, "HSE06 against r²SCAN+rVV10": {"on_each_member's_sign": {"agree": 3, "disagree": 0}, "on_each_pair's_order": {"agree": 1, "disagree": 0, "too_close_to_tell": 2}, "mean_difference": -0.417, "mean_absolute_difference_as_percent_of_the_mean_size": 25.6, "mean_absolute_difference_in_changes_between_members_as_percent_of_their_mean_size": 71.2}}}, {"quantity": "the film's energy over the compound's usual crystal, in meV per cation", "methods_and_checks": ["Single points, in VASP unless another code is named, on r²SCAN+rVV10 structures that the learned potential PET-MAD searched, at 0 K with static nuclei. One-shot HSE06 is HSE06's energy and levels on r²SCAN+rVV10's orbitals, without self-consistency. r²SCAN+rVV10's bare surface energies, as means over Wulff shapes, against 17 measured on oxides, nearly all by calorimetry on powders: 28% off on average (our mark is 25%), and 7 are too large in size; the changes between them are 79% off (mark 50%), and 37 of 49 go the right way. This missed our marks. The measurements disagree too: monoclinic ZrO2 has 3.45 J/m² by its heat of solution (Radha et al., 2009), and 1.93 by that of adsorbing water (Drazin and Castro, 2015). r²SCAN+rVV10's shifts of the outer atoms, against 18 from diffraction on TiO2, Al2O3, MgO and ZnO: 64% off on average (our mark is 40%), and 12 are too large in size; 16 of 18 have the right sign. This missed our marks. A search with twice the effort, from another seed, found a lower form, by over 0.02 J/m², in 0 of 40 bare films that keep their phase. The largest gain was 0.00 J/m², or 0% of their mean surface energy. The records give the forms so found, but a film with no such start may have missed as much."], "members": [{"member": "HfO2", "note": "A film that we count as having left this phase is 0.06 J/m² lower in r²SCAN+rVV10.", "r²SCAN+rVV10": 670.0, "r²SCAN": 628.5, "PBEsol": 586.5, "LDA": 597.6, "one-shot HSE06": 585.8, "HSE06": 582.7}, {"member": "ZrO2", "r²SCAN+rVV10": 576.5, "r²SCAN": 537.5, "PBEsol": 495.0, "LDA": 510.6, "one-shot HSE06": 500.1, "HSE06": 500.0}, {"member": "Hf0.5Zr0.5O2", "r²SCAN+rVV10": 620.7, "r²SCAN": 580.6, "PBEsol": 538.9, "LDA": 551.9, "one-shot HSE06": 540.7, "HSE06": 539.1}], "agreement": {"margin": 3.0, "all methods": {"on_each_member's_sign": {"agree": 3, "disagree": 0}, "on_each_pair's_order": {"agree": 3, "disagree": 0}}, "r²SCAN against r²SCAN+rVV10": {"on_each_member's_sign": {"agree": 3, "disagree": 0}, "on_each_pair's_order": {"agree": 3, "disagree": 0}, "mean_difference": -40.2, "mean_absolute_difference_as_percent_of_the_mean_size": 6.5, "mean_absolute_difference_in_changes_between_members_as_percent_of_their_mean_size": 2.7}, "PBEsol against r²SCAN+rVV10": {"on_each_member's_sign": {"agree": 3, "disagree": 0}, "on_each_pair's_order": {"agree": 3, "disagree": 0}, "mean_difference": -82.3, "mean_absolute_difference_as_percent_of_the_mean_size": 13.2, "mean_absolute_difference_in_changes_between_members_as_percent_of_their_mean_size": 2.1}, "LDA against r²SCAN+rVV10": {"on_each_member's_sign": {"agree": 3, "disagree": 0}, "on_each_pair's_order": {"agree": 3, "disagree": 0}, "mean_difference": -69.0, "mean_absolute_difference_as_percent_of_the_mean_size": 11.1, "mean_absolute_difference_in_changes_between_members_as_percent_of_their_mean_size": 7.0}, "one-shot HSE06 against r²SCAN+rVV10": {"on_each_member's_sign": {"agree": 3, "disagree": 0}, "on_each_pair's_order": {"agree": 3, "disagree": 0}, "mean_difference": -80.2, "mean_absolute_difference_as_percent_of_the_mean_size": 12.9, "mean_absolute_difference_in_changes_between_members_as_percent_of_their_mean_size": 8.3}, "HSE06 against r²SCAN+rVV10": {"on_each_member's_sign": {"agree": 3, "disagree": 0}, "on_each_pair's_order": {"agree": 3, "disagree": 0}, "mean_difference": -81.8, "mean_absolute_difference_as_percent_of_the_mean_size": 13.1, "mean_absolute_difference_in_changes_between_members_as_percent_of_their_mean_size": 11.6}}}, {"quantity": "the film's gap, in eV", "methods_and_checks": ["Single points, in VASP unless another code is named, on r²SCAN+rVV10 structures that the learned potential PET-MAD searched, at 0 K with static nuclei. One-shot HSE06 is HSE06's energy and levels on r²SCAN+rVV10's orbitals, without self-consistency. The crystals' ionisation energies in HSE06, one-shot or self-consistent, against 9 from photoemission on oxides and GaN: 7% off on average (our mark is 10%), and 3 are too large in size; the changes between them are 71% off (mark 50%), and 24 of 27 go the right way. This missed our marks. A search with twice the effort, from another seed, found a lower form, by over 0.02 J/m², in 0 of 40 bare films that keep their phase. The largest gain was 0.00 J/m², or 0% of their mean surface energy. The records give the forms so found, but a film with no such start may have missed as much. One-shot gaps are wider than self-consistent ones by 10% in TiO2, 32% in CeO2, and within 5% of them in our other compounds that had both."], "members": [{"member": "HfO2", "note": "A film that we count as having left this phase is 0.06 J/m² lower in r²SCAN+rVV10.", "r²SCAN+rVV10": 4.5, "one-shot HSE06": 5.77, "HSE06": 5.66}, {"member": "ZrO2", "r²SCAN+rVV10": 4.23, "one-shot HSE06": 5.45, "HSE06": 5.35}, {"member": "Hf0.5Zr0.5O2", "r²SCAN+rVV10": 4.36, "one-shot HSE06": 5.61, "HSE06": 5.5}], "agreement": {"margin": 0.05, "all methods": {"on_each_member's_sign": {"agree": 3, "disagree": 0}, "on_each_pair's_order": {"agree": 3, "disagree": 0}}, "one-shot HSE06 against r²SCAN+rVV10": {"on_each_member's_sign": {"agree": 3, "disagree": 0}, "on_each_pair's_order": {"agree": 3, "disagree": 0}, "mean_difference": 1.25, "mean_absolute_difference_as_percent_of_the_mean_size": 28.6, "mean_absolute_difference_in_changes_between_members_as_percent_of_their_mean_size": 18.5}, "HSE06 against r²SCAN+rVV10": {"on_each_member's_sign": {"agree": 3, "disagree": 0}, "on_each_pair's_order": {"agree": 3, "disagree": 0}, "mean_difference": 1.14, "mean_absolute_difference_as_percent_of_the_mean_size": 26.1, "mean_absolute_difference_in_changes_between_members_as_percent_of_their_mean_size": 14.8}}}, {"quantity": "the crystal's ionisation energy through the film's faces, as their mean, in eV", "methods_and_checks": ["Single points, in VASP unless another code is named, on r²SCAN+rVV10 structures that the learned potential PET-MAD searched, at 0 K with static nuclei. One-shot HSE06 is HSE06's energy and levels on r²SCAN+rVV10's orbitals, without self-consistency. The crystals' ionisation energies in HSE06, one-shot or self-consistent, against 9 from photoemission on oxides and GaN: 7% off on average (our mark is 10%), and 3 are too large in size; the changes between them are 71% off (mark 50%), and 24 of 27 go the right way. This missed our marks. A search with twice the effort, from another seed, found a lower form, by over 0.02 J/m², in 0 of 40 bare films that keep their phase. The largest gain was 0.00 J/m², or 0% of their mean surface energy. The records give the forms so found, but a film with no such start may have missed as much. One-shot gaps are wider than self-consistent ones by 10% in TiO2, 32% in CeO2, and within 5% of them in our other compounds that had both."], "members": [{"member": "HfO2", "note": "A film that we count as having left this phase is 0.06 J/m² lower in r²SCAN+rVV10.", "r²SCAN+rVV10": 8.27, "one-shot HSE06": 9.0, "HSE06": 9.03}, {"member": "ZrO2", "r²SCAN+rVV10": 8.12, "one-shot HSE06": 8.84, "HSE06": 8.86}, {"member": "Hf0.5Zr0.5O2", "r²SCAN+rVV10": 8.19, "one-shot HSE06": 8.91, "HSE06": 8.93}], "agreement": {"margin": 0.05, "all methods": {"on_each_member's_sign": {"agree": 3, "disagree": 0}, "on_each_pair's_order": {"agree": 3, "disagree": 0}}, "one-shot HSE06 against r²SCAN+rVV10": {"on_each_member's_sign": {"agree": 3, "disagree": 0}, "on_each_pair's_order": {"agree": 3, "disagree": 0}, "mean_difference": 0.723, "mean_absolute_difference_as_percent_of_the_mean_size": 8.8, "mean_absolute_difference_in_changes_between_members_as_percent_of_their_mean_size": 6.7}, "HSE06 against r²SCAN+rVV10": {"on_each_member's_sign": {"agree": 3, "disagree": 0}, "on_each_pair's_order": {"agree": 3, "disagree": 0}, "mean_difference": 0.747, "mean_absolute_difference_as_percent_of_the_mean_size": 9.1, "mean_absolute_difference_in_changes_between_members_as_percent_of_their_mean_size": 13.3}}}, {"quantity": "the mean surface stress, in N/m", "methods_and_checks": ["Single points, in VASP unless another code is named, on r²SCAN+rVV10 structures that the learned potential PET-MAD searched, at 0 K with static nuclei. One-shot HSE06 is HSE06's energy and levels on r²SCAN+rVV10's orbitals, without self-consistency. It hasn't been checked against measurements. A search with twice the effort, from another seed, found a lower form, by over 0.02 J/m², in 0 of 40 bare films that keep their phase. The largest gain was 0.00 J/m², or 0% of their mean surface energy. The records give the forms so found, but a film with no such start may have missed as much."], "members": [{"member": "HfO2", "note": "A film that we count as having left this phase is 0.06 J/m² lower in r²SCAN+rVV10.", "r²SCAN+rVV10": 4.32}, {"member": "ZrO2", "r²SCAN+rVV10": 3.7}, {"member": "Hf0.5Zr0.5O2", "r²SCAN+rVV10": 3.95}]}]}